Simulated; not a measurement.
{"formula": "KAsSe2", "space_group": "Cc", "property": "large polarons", "method": {"name": "r²SCAN+rVV10, by Fröhlich's model and Feynman's solution of it, from the band masses, the Born charges and the vibrations at Γ, with the response to a field in r²SCAN", "program": "dft", "known_error": "In our tests on six simple semiconductors and halides, the electrons' coupling lay within 20% of the value that follows from measurements in five (listed by Devreese, arXiv:cond-mat/0004497) and was half of it in CuCl (whose measured phonon we took from memory), and holes, edges of d or f bands and compounds of Pb, Bi or Po weren't tested."}, "notes": ["Spin–orbit coupling is left out. Where an edge is made of the levels of As or Se, other than s levels, it can change that carrier's mass severalfold, and the other values change with the mass.", "Masses are in electron masses, at the polar phonons' energy from each band edge, and α is the Fröhlich coupling. The model leaves out short-range forces, which can trap a carrier whatever its α.", "Here k is in the reciprocal vectors of the cell that is given.", "The remaining notes are on the crystal's structure and ground state.", "The gap in r²SCAN+rVV10 is typically 20 to 30% too narrow, by our tests."], "structure": {"cell": {"a": 7.725, "b": 10.443, "c": 12.548, "beta": 106.95}, "sites": [["K", "4a", 0, 0.0304, 0], ["K", "4a", 0.205, 0.2778, 0.7652], ["As", "4a", 0.1005, 0.4086, 0.092], ["As", "4a", 0.2771, 0.1775, 0.3233], ["Se", "4a", 0.0565, 0.0242, 0.2613], ["Se", "4a", 0.106, 0.3786, 0.2885], ["Se", "4a", 0.3022, 0.2615, 0.0567], ["Se", "4a", 0.3045, 0.1973, 0.5234]], "relaxed_in": "r²SCAN+rVV10", "starting_structure": "a measured one from the Crystallography Open Database"}, "values": {"electron_frohlich_coupling": 1.63, "electron_polaron_binding_meV": 31, "electron_polaron_mass_m_e": 1.0, "hole_frohlich_coupling": 2.86, "hole_polaron_binding_meV": 54, "hole_polaron_mass_m_e": null, "mean_longitudinal_polar_phonon_meV": 18}, "ground_state": {"method": "r²SCAN+rVV10", "program": "dft", "energy_above_hull_meV_per_atom": 0, "magnetic_order": "none"}, "notes_on_the_results": {"notes": ["ε∞ is 5.14 and ε₀ is 7.90, and 1/ε∞ − 1/ε₀, as a mean over directions, is 0.0684. The longitudinal polar modes that screen most lie between 11 and 35 meV. One mean stands for them only roughly.", "Electrons, at a point near k = (0.05, 1, 0.16): the conductivity mass is 0.73, and α uses ⟨√m⟩² = 0.72. Summed over the polar modes, α is 1.63, and with a mean phonon of 18 meV the length √(ħ/2mω) is 17.0 Å. The polaron is bound by 30.5 meV, and its mass is 1.0.", "Holes, at a point near k = (0, 0.35, 0): the conductivity mass is 1.7, and α uses ⟨√m⟩² = 2.1. Summed over the polar modes, α is 2.86, and with a mean phonon of 18 meV the length √(ħ/2mω) is 9.9 Å. The polaron is bound by 53.9 meV, and its mass is 3.6. With the band's anisotropy, the coupling adds to the polaron's mass, to first order, as α = 3.52 would in a round band. By direction and band, the masses run from about 0.90 to 11 or more, so one mass stands for them only roughly. The conductivity mass and the polaron's mass are unsure, since they depend on how the band is interpolated and averaged between the calculated directions. The band is no ellipsoid, and by a rough estimate its warping could change the polaron's mass by a tenth to a fifth. So the polaron's mass counts as no value. By another interpolation of the bands, summed over the whole zone with any other valleys, the conductivity mass is about 2.0 instead.", "Each band within 0.12 eV of an edge is calculated out to 0.4 Å⁻¹ from it, and interpolated smoothly between the calculated directions. The conductivity mass is from the carriers' mean squared speed in those bands, by Boltzmann's weights. Their kT is set to two fifths of the phonons' energy, so that a parabolic band's current would be carried at that energy.", "For the coupling and the range of masses, a band is taken as a parabola in each direction, which understates α and the polaron's mass where it flattens further out. Where it doesn't reach the phonons' energy, the parabola is fitted where it comes nearest to that, and is rough. In the coupling, a split-off band counts by its Boltzmann factor at 300 K, or is left out if it's over 0.04 eV away and flat in some direction. A polaron's mass is the conductivity mass times the factor that Feynman's whole solution gives for the ellipsoid that best fits its band."]}, "run_times": {"this_property": ["r²SCAN+rVV10 finite-difference Γ-point phonons with their ground state (16 atoms, 45 k-points): 8.1 min on 16 vCPUs (Intel Xeon).", "r²SCAN DFPT permittivity and Born charges with their ground state (16 atoms, 45 k-points, further k-points of its own for the field's response): 4.2 min on 4 vCPUs (Intel Xeon 6975P-C).", "r²SCAN+rVV10 single point with band energies, 2 runs (16 atoms, 24 k-points, bands at 197 k-points): 73 to 98 s each on 16 vCPUs (Intel Xeon).", "r²SCAN+rVV10 single point with band energies, 2 runs (16 atoms, 24 k-points, bands at 1 k-point): 23 to 29 s each on 4 vCPUs (Intel Xeon).", "r²SCAN+rVV10 single point with band energies (16 atoms, 24 k-points, bands at 197 k-points): 7.3 min on 4 vCPUs (Intel Xeon).", "Together these used 3.7 vCPU-hours."]}}